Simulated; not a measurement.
{"formula": "Co3Ga", "space_group": "Pmmn", "property": "relaxed structure and formation energy", "method": {"name": "r²SCAN", "program": "dft", "known_error": "On magnetic metals in our tests, it missed measured formation enthalpies by 0.08 eV per atom and volumes by 2% on average. Its competing phases and elements may have used one too. Put on one zero, their energies agreed within 0.13 meV per atom in nine of ten, but about one magnetic run in fifty ended in another state."}, "notes": ["A learned potential took the relaxation's first steps, and DFT finished it. No distortion of lower symmetry was looked for, except any that an order of spins or orbitals brings, so the crystal may be unstable against one.", "The hull is built from a list of measured and predicted phases of these elements, in the same method. Most of those were relaxed by a learned potential and then loosely by DFT, which in a few left the potential's cell as it was.", "In our tests the cohesive energies of 22 transition metals missed by 0.4 eV per atom on average, and a compound carries its elements' errors in proportion.", "The states at the Fermi level are averaged over about 0.1 eV.", "A label such as Co1 counts that element's sites, in the structure's order.", "The formation energy is relative to ferromagnetic fcc Co (lower in r²SCAN than its usual form) and α-Ga.", "r²SCAN puts the magnetic metals Cr, Fe and Co too low in energy beside many of their compounds, so one that has been made can seem unstable, most of all where that element is among its competing phases. In our tests, the formation energies of CoSb, Co₂P, Zr₂Co, HfCo₂, FeGe, FeSi and Cr₃Si lay about 0.1 to 0.2 eV per atom above measured ones, but those of Pt's alloys with Cr or Fe (CrPt₃, FePt, FePt₃ and Fe₃Pt) lay about as far below.", "r²SCAN can give a metal moments that are too large, or that the real one lacks, and can choose the wrong order."], "values": {"formation_energy_eV_per_atom": -0.035, "energy_above_hull_meV_per_atom": 60, "cohesive_energy_eV_per_atom": 4.29, "band_gap_eV": 0.0, "states_at_fermi_level_per_eV_per_atom": 0.69, "unenhanced_sommerfeld_coefficient_mJ_per_K2_per_mol_of_atoms": 1.62, "density_g_per_cm3": 9.01, "volume_Å3_per_atom": 11.36, "magnetic_order": "ferromagnetic", "kind_of_order_is_decided_in_this_method": true, "net_moment_μB_per_formula_unit": 4.89, "dimensions_of_bonding": 3, "is_polar": false, "nearest_neighbours_Å": {"Co–Co": 2.44, "Co–Ga": 2.48}, "neighbours": {"Co1": "4 Ga (2 at 2.48 and 2 at 2.53 Å) and 8 Co (2 at 2.51, 2 at 2.53 and 4 at 2.55 Å) [anticuboctahedron]", "Co2": "8 Co at 2.44 to 2.55 Å and 4 Ga (1 at 2.53, 2 at 2.54 and 1 at 2.55 Å) [anticuboctahedron]", "Ga": "12 Co at 2.48 to 2.55 Å [anticuboctahedron]"}, "shortest_distances_of_other_pairs_Å": {"Ga–Ga": 3.54}, "lowest_mixture_of_other_formulas": [{"formula": "CoGa", "space_group": "Pm-3m", "share_of_atoms": 0.5, "formation_energy_eV_per_atom": -0.189, "structure_is_from": "the Materials Project"}, {"formula": "Co", "share_of_atoms": 0.5}], "energy_above_that_mixture_meV_per_atom": 60}, "structure": {"origin_choice": 2, "cell": {"a": 4.163, "b": 4.951, "c": 4.408}, "sites": [["Co", "2a", 0.25, 0.25, 0.1628], ["Co", "4e", 0.25, 0.0037, 0.66], ["Ga", "2b", 0.25, 0.75, 0.1629]], "relaxed_in": "r²SCAN", "before_relaxation": {"source": "a calculated one from the Open Quantum Materials Database", "space_group": "Pmmn", "origin_choice": 2, "cell": {"a": 4.135, "b": 5.074, "c": 4.373}, "sites": [["Co", "2a", 0.25, 0.25, 0.1699], ["Co", "4e", 0.25, 0.0031, 0.6626], ["Ga", "2b", 0.25, 0.75, 0.1646]]}}, "notes_on_the_results": {"notes": ["Another structure of this formula, one built by analogy with a form of Fe₃Ga, in space group Fm-3m, lies 49 meV per atom below the crystal. That structure has a formation energy of −0.083 eV per atom and 11.4 Å³ per atom, and is listed with 4 atoms in its primitive cell. On its own mesh of k-points, that structure's gap is zero in r²SCAN.", "The relaxed crystal is itself among the listed phases, one from OQMD."]}, "run_times": {"relaxation_and_ground_state": ["The learned potential PET-OMat, first guess at the structure, which DFT may not use (8 atoms): 12 s on 4 vCPUs (AMD EPYC).", "r²SCAN single point, 8 runs (8 atoms): from 10 s (96 k-points, spin-polarised) to 38 s (490 k-points, spin-polarised, light settings) on 4 vCPUs (AMD EPYC), summing to 3.3 min.", "r²SCAN single point, 14 runs (spin-polarised): from 11 s (8 atoms, 490 k-points, light settings) to 24 s (16 atoms, 448 k-points) on 16 vCPUs (AMD EPYC), summing to 3.7 min.", "r²SCAN relaxation, 4 runs (spin-polarised): from 17 s (8 atoms, 420 k-points, 7 steps) to 40 s (16 atoms, 216 k-points, 8 steps) on 16 vCPUs (AMD EPYC), summing to 1.7 min.", "r²SCAN single point, with its SCF unconverged (8 atoms, 490 k-points, spin-polarised, light settings): 3.3 min on 4 vCPUs (AMD EPYC).", "r²SCAN single point, 3 runs (spin-polarised, light settings): from 29 s (16 atoms, 252 k-points) to 80 s (8 atoms, 490 k-points) on 16 vCPUs (AMD EPYC), summing to 3.0 min.", "r²SCAN single point with band energies (8 atoms, 896 k-points, bands at 408 k-points, spin-polarised): 28 s on 16 vCPUs (AMD EPYC).", "Together these used 2.8 vCPU-hours."]}}